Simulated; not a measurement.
{"formula": "Ag2AsPS4", "space_group": "P1", "property": "phonon spectrum", "method": {"name": "harmonic phonons by finite displacements in r²SCAN+rVV10", "program": "The DFT code for the forces and phonopy 4.13 for the interpolation, with our own scripts for the force constants and sums", "known_error": "In our tests of r²SCAN on insulators without moments, the highest optical frequency at Γ, without any longitudinal shift, was typically 1.3% from the measured one (91 crystals) and the entropy at 298 K 1.2% (62), with nine in ten within about 6 and 4%, but one soft polar mode was 30% too low."}, "notes": ["The force constants are from frozen waves at 8 distinct wavevectors, on a superlattice that is at least 11 Å across. One further wave was calculated apart, and the interpolation doesn't use it.", "The LO–TO splitting is from Born charges and ε∞ found by perturbation theory with r²SCAN.", "The optical frequencies at Γ are without the shift of the longitudinal modes.", "The sums over the modes are given whether or not the crystal survives to each temperature, and leave out anharmonicity and thermal expansion.", "An instability between the calculated wavevectors could be missed, as could a weak one to a uniform strain.", "The Debye temperature is that of a Debye spectrum with the same mean frequency, and can lie far from the usual one, which rests on the sound waves.", "Wavevectors q are in the reciprocal axes of the conventional cell.", "The remaining notes are on the crystal's structure and ground state.", "r²SCAN+rVV10 puts Cu's and Ag's filled d levels too high, so such a compound's gap is typically 0.6 to 1.1 eV too narrow, and can close."], "caution": "Some of these results are doubtful; see the notes after them.", "structure": {"cell": {"a": 5.566, "b": 5.547, "c": 5.979, "alpha": 91.21, "beta": 91.52, "gamma": 98.86}, "sites": [["Ag", "1a", 0, 0, 0], ["Ag", "1a", -0.0193, 1.0063, 0.497], ["As", "1a", 0.3631, 0.6145, 0.8093], ["P", "1a", 0.5843, 0.3532, 0.311], ["S", "1a", 0.2529, 0.4004, 0.1273], ["S", "1a", 0.3931, 0.2526, 0.6141], ["S", "1a", 0.6231, 0.9923, 0.2357], ["S", "1a", 0.975, 0.6401, 0.7444]], "relaxed_in": "r²SCAN+rVV10", "starting_structure": "a calculated one from the Alexandria database"}, "values": {"has_imaginary_modes": false, "highest_frequency_cm-1": 499, "optical_frequencies_at_gamma_cm-1": [43, 48, 72, 76, 86, 98, 131, 162, 164, 179, 202, 216, 222, 252, 270, 324, 351, 390, 402, 432, 489], "highest_longitudinal_frequency_at_gamma_cm-1": 499, "frequencies_at_zone_boundary_cm-1": {"q = (1/2, 1/2, 0)": [27, 36, 37, 45, 54, 77, 80, 95, 127, 128, 154, 173, 188, 188, 208, 220, 255, 273, 324, 352, 402, 405, 435, 499], "q = (1/2, 0, 0)": [29, 39, 48, 54, 63, 67, 82, 91, 111, 122, 159, 161, 187, 197, 216, 219, 259, 268, 324, 356, 399, 405, 438, 493], "q = (0, 1/2, 0)": [30, 36, 49, 52, 62, 69, 77, 91, 116, 134, 146, 157, 186, 198, 212, 226, 263, 269, 325, 356, 395, 403, 432, 494], "q = (1/2, 0, 1/2)": [31, 39, 46, 49, 64, 64, 92, 100, 115, 122, 165, 166, 191, 195, 205, 207, 256, 266, 334, 351, 397, 415, 423, 491], "q = (0, 1/2, 1/2)": [32, 40, 43, 48, 61, 68, 80, 104, 120, 133, 152, 159, 191, 196, 200, 215, 261, 266, 334, 346, 391, 416, 422, 492], "q = (0, 0, 1/2)": [34, 37, 54, 54, 69, 75, 81, 93, 116, 119, 151, 153, 190, 199, 214, 220, 258, 268, 336, 349, 391, 415, 425, 490], "q = (1/2, 1/2, 1/2)": [40, 45, 52, 52, 72, 73, 99, 105, 120, 128, 152, 158, 187, 191, 200, 218, 261, 264, 333, 350, 398, 417, 422, 494]}, "dispersion_cm-1": {"(ζ, 0, 0)": {"ζ = 0": [0, 0, 0, 43, 48, 73, 76, 87, 99, 132, 163, 164, 179, 202, 216, 225, 252, 273, 324, 355, 398, 403, 437, 491], "ζ = 1/8*": [4, 16, 26, 44, 49, 72, 76, 88, 100, 131, 160, 168, 180, 201, 216, 224, 253, 272, 324, 355, 398, 403, 437, 492], "ζ = 1/4*": [18, 29, 42, 46, 53, 71, 76, 90, 104, 128, 158, 168, 183, 198, 216, 222, 255, 271, 324, 356, 399, 404, 437, 492], "ζ = 3/8*": [26, 37, 46, 52, 60, 69, 79, 91, 108, 124, 157, 164, 186, 197, 216, 220, 257, 269, 324, 356, 399, 404, 438, 493], "ζ = 1/2": [29, 39, 48, 54, 63, 67, 82, 91, 111, 122, 159, 161, 187, 197, 216, 219, 259, 268, 324, 356, 399, 405, 438, 493]}, "(0, ζ, 0)": {"ζ = 0": [0, 0, 0, 43, 48, 73, 76, 87, 100, 133, 163, 164, 180, 203, 216, 225, 254, 273, 325, 359, 391, 402, 432, 495], "ζ = 1/8*": [5, 16, 25, 44, 50, 72, 75, 88, 102, 133, 160, 164, 182, 202, 216, 225, 255, 273, 325, 358, 392, 402, 432, 495], "ζ = 1/4*": [19, 28, 41, 45, 55, 69, 75, 90, 106, 135, 154, 161, 184, 200, 214, 226, 258, 272, 325, 357, 393, 403, 432, 495], "ζ = 3/8*": [27, 35, 48, 50, 61, 68, 76, 91, 112, 134, 149, 158, 186, 198, 213, 226, 261, 270, 325, 356, 394, 403, 432, 494], "ζ = 1/2": [30, 36, 49, 52, 62, 69, 77, 91, 116, 134, 146, 157, 186, 198, 212, 226, 263, 269, 325, 356, 395, 403, 432, 494]}, "(0, 0, ζ)": {"ζ = 0": [0, 0, 0, 43, 48, 73, 76, 86, 98, 132, 163, 166, 180, 202, 221, 225, 252, 270, 331, 352, 391, 409, 432, 489], "ζ = 1/8*": [11, 18, 26, 44, 50, 74, 79, 86, 98, 130, 160, 165, 180, 203, 218, 225, 253, 270, 331, 352, 391, 409, 431, 489], "ζ = 1/4*": [21, 32, 44, 48, 55, 74, 84, 91, 98, 125, 156, 162, 182, 207, 213, 224, 255, 269, 333, 351, 391, 411, 429, 489], "ζ = 3/8*": [29, 37, 52, 52, 64, 74, 82, 94, 110, 120, 152, 157, 186, 205, 212, 222, 257, 268, 335, 350, 391, 414, 427, 490], "ζ = 1/2": [34, 37, 54, 54, 69, 75, 81, 93, 116, 119, 151, 153, 190, 199, 214, 220, 258, 268, 336, 349, 391, 415, 425, 490]}}, "density_of_states": {"bin_width_cm-1": 25, "percent_of_modes": [1, 13, 9, 9, 7, 4, 8, 7, 9, 0, 8, 0, 1, 5, 3, 4, 5, 3, 0, 4]}, "mean_frequency_cm-1": 199, "mean_frequency_by_element_cm-1": {"Ag": 77, "As": 163, "P": 296, "S": 245}, "debye_temperature_of_the_mean_frequency_K": 382, "widest_gap_cm-1": 51, "branch_groups": [{"branches": 10, "range_cm-1": [0, 136], "kinetic_energy_percent": {"Ag": 52, "S": 24, "As": 19}}, {"branches": 2, "range_cm-1": [145, 173], "kinetic_energy_percent": {"S": 51, "P": 29, "As": 10, "Ag": 10}}, {"branches": 4, "range_cm-1": [179, 229], "kinetic_energy_percent": {"S": 76}}, {"branches": 2, "range_cm-1": [252, 275], "kinetic_energy_percent": {"S": 83}}, {"branches": 1, "range_cm-1": [324, 337], "kinetic_energy_percent": {"S": 81, "As": 15}}, {"branches": 1, "range_cm-1": [346, 362], "kinetic_energy_percent": {"S": 83, "As": 13}}, {"branches": 3, "range_cm-1": [390, 438], "kinetic_energy_percent": {"S": 59, "P": 31}}, {"branches": 1, "range_cm-1": [489, 499], "kinetic_energy_percent": {"P": 51, "S": 49}}], "zero_point_energy_meV_per_atom": 37.0, "vibrational_free_energy_meV_per_atom": {"50 K": 36, "100 K": 31, "200 K": 9, "298 K": -22, "600 K": -158, "1000 K": -398}, "vibrational_entropy_J_per_K_mol_atoms": {"50 K": 6.2, "100 K": 13.9, "200 K": 26.0, "298 K": 34.6, "600 K": 51.1, "1000 K": 63.6}, "isochoric_heat_capacity_J_per_K_mol_atoms": {"50 K": 8.3, "100 K": 14.3, "200 K": 20.3, "298 K": 22.5, "600 K": 24.3, "1000 K": 24.7}, "isochoric_specific_heat_at_298_K_J_per_g_K": 0.4, "mean_on_site_force_constant_N_per_m": {"Ag": 59, "As": 173, "P": 203, "S": 141}, "rms_displacement_along_one_axis_at_298_K_Å": null, "rms_displacement_along_one_axis_at_0_K_Å": null, "rms_displacement_by_axis_at_298_K_Å": null}, "ground_state": {"method": "r²SCAN+rVV10", "program": "dft", "energy_above_hull_meV_per_atom": 108, "magnetic_order": "none"}, "notes_on_the_results": {"notes": ["No mode is imaginary at the wavevectors that were calculated. Between them the interpolation dips to 11i cm⁻¹ in a few modes, which is probably its own error. Calculated directly at q = (1/8, −1/8, 0), where it gave 9i, the lowest mode is 12 cm⁻¹. At its other dips, calculated directly, the lowest mode is 17 cm⁻¹ at q = (1/6, 1/6, 0).", "The zone's boundary is listed only where a wave doubles the cell. The softest mode there has 72% of its kinetic energy on Ag and 21% on S. Ag moves furthest.", "The displacements are unsettled and may be far off, and the sums at 50 to 200 K are less sure than the rest, since they rest on the longest waves, which the interpolation makes too soft.", "The dispersion's lines are in the reciprocal axes of the conventional cell, and run from Γ up to the wave that doubles the primitive cell. A point with * is interpolated, which is least sure for the lowest branches, and can make a real mode imaginary. At ζ = 0 the longitudinal modes have their shift for that direction. Here the interpolation may well make the lowest modes too soft.", "The remaining notes are on the crystal's structure and ground state.", "The crystal's relaxation moved far from the starting structure."]}, "run_times": {"this_property": ["r²SCAN+rVV10 single point, 275 runs: from 8 s (8 atoms, 192 k-points) to 3.1 min (64 atoms, 24 k-points) on 16 vCPUs, summing to 2.0 h.", "r²SCAN+rVV10 single point (8 atoms, 144 k-points): 63 s on 4 vCPUs (Intel Xeon).", "r²SCAN DFPT permittivity and Born charges with their ground state (8 atoms, 90 k-points, further k-points of its own for the field's response): 21 s on 16 vCPUs (AMD EPYC).", "phonopy, phonon spectrum and thermal properties from given force constants (8 atoms): 3 s on 4 vCPUs (Intel Xeon).", "phonopy, phonon density of states from given force constants (8 atoms): 3 s on 4 vCPUs (Intel Xeon).", "phonopy, phonon dispersion from given force constants (8 atoms): 2 s on 4 vCPUs (Intel Xeon).", "Together these used 33 vCPU-hours."]}}